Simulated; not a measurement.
{"formula": "LiZr3Se6", "space_group": "P-3m1", "property": "plasma frequency and Fermi velocity", "method": {"name": "r²SCAN+rVV10", "program": "The DFT code and BoltzTraP2 26.3.1", "known_error": "In our tests on 28 metals, its plasma frequencies missed the measured ones by 13% in the median and were mostly too high, most of all in the magnets Fe and FeSn, at 1.7 and 2.6 times the measured."}, "notes": ["BoltzTraP2 interpolated the bands from 231 irreducible k-points. The sums over the Fermi surface are at 300 K, without spin–orbit coupling. The plasma frequency is Drude's, unscreened. All electrons are taken to have one mean free path λ, which isn't calculated. Correlations that make electrons heavier are left out."], "caution": "The crystal's structure or ground state is in some doubt; see the notes after the results.", "structure": {"cell": {"a": 3.761, "c": 18.991}, "sites": [["Li", "1a", 0, 0, 0], ["Zr", "1b", 0, 0, 0.5], ["Zr", "2c", 0, 0, 0.1757], ["Se", "2d", "1/3", "2/3", 0.0865], ["Se", "2d", "1/3", "2/3", 0.4167], ["Se", "2d", "1/3", "2/3", 0.7424]], "relaxed_in": "r²SCAN+rVV10", "starting_structure": "a calculated one, made by putting other elements into a structure from the Materials Project or the Crystallography Open Database and relaxing it with the learned potential PET-OMat"}, "values": {"plasma_frequency_eV": 2.5, "rms_fermi_velocity_1e5_m_per_s": 4.47, "resistivity_times_mean_free_path_1e-16_ohm_m2": 36.0, "lowest_plasma_frequency_eV": 0.4, "highest_plasma_frequency_eV": 3.05, "resistivity_times_mean_free_path_along_best_axis_1e-16_ohm_m2": 24.2, "resistivity_times_mean_free_path_along_worst_axis_1e-16_ohm_m2": null}, "ground_state": {"method": "r²SCAN+rVV10", "program": "dft", "energy_above_hull_meV_per_atom": 10, "magnetic_order": "none"}, "notes_on_the_results": {"notes": ["The plasma frequency is 3.05 eV in the ab plane and 0.40 along c, with a root mean square of 2.50. On their own k-mesh, these sums have 0.28 states per eV and atom at the Fermi level.", "The resistivity times λ is 24.2 × 10⁻¹⁶ Ω m² in the ab plane and 1400 along c, with a harmonic mean of 36.0. A product of over 999 isn't given as a value, since it is only rough, and the k-mesh's noise can make it far too low.", "The remaining notes are on the crystal's structure and ground state.", "The crystal's relaxation moved far from the starting structure."]}, "run_times": {"this_property": ["r²SCAN+rVV10 single point with band energies, 5 runs (10 atoms, 324 k-points): from 10 s (bands at 38 k-points) to 37 s (bands at 320 k-points) on 16 vCPUs (Intel Xeon), summing to 1.8 min.", "BoltzTraP2, band interpolation and Boltzmann transport, 3 runs (10 atoms, 4 bands): from 3 s (38 irreducible k-points) to 4 s (231 irreducible k-points) on 4 vCPUs (AMD EPYC), summing to 10 s.", "Together these used 29 vCPU-minutes."]}}